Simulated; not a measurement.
{"formula": "Li4Yb(BO3)2", "space_group": "Pnnm", "property": "orbital make-up of the electronic states", "method": {"name": "r²SCAN, with Löwdin's projections of the states", "program": "our DFT code", "known_error": "In our tests on 61 crystals, our DFT code and VASP agreed within 0.05 eV on a centre and 1 point on a share nine times in ten, but another choice of orbitals often changes a share by 10 to 60% of itself, and typically moves a centre by 0.1 eV, or by 0.3 for an early metal's d and 0.7 for a metal's p."}, "notes": ["Our DFT code projects the states on free atoms' orbitals, made orthogonal by Löwdin's method, and our own script averages over energy, so counts and shares are approximate.", "A shell's centre is the mean energy of the middle 80% of its filled states, over all its element's atoms, and its marks are the means around their 10% and 90% points. Its count includes its share of the bonds, so a formally empty shell has one too.", "Energies are from the Fermi level, and states are counted down to −12 eV. A shell may have gaps between its marks, so its centre is a mean and needn't be a level. Weight in a distant band can pull a mark far out, and the centre too.", "Densities of states are of both spins, and are converged to about 5%, except beside narrow peaks and in dips. Those at the Fermi level are averaged over about 0.1 eV, so beside a steep edge they take in its tail.", "The rest of the states lies in shells that aren't named, such as most elements' outer s, or in no orbital, as between the atoms. Most metals' empty p shells aren't projected on, so their neighbours' counts and shares take in part of that weight.", "The d shell of Yb is wide enough to take in part of the neighbours' states, so its weight in the filled states and at the Fermi level can be too high.", "These states are calculated without spin–orbit coupling, which would split Yb 4f.", "The remaining notes are on the crystal's structure and ground state.", "r²SCAN binds trivalent Yb too weakly, by about 0.6 eV for each Yb atom beyond its usual error, and divalent YbCl₂ by 0.4, in our tests against measurement."], "caution": "Some of these results are doubtful; see the notes after them.", "structure": {"cell": {"a": 8.085, "b": 9.208, "c": 3.494}, "sites": [["Li", "4g", 0.1681, 0.4521, 0], ["Li", "4g", 0.4862, 0.802, 0], ["Yb", "2a", 0, 0, 0], ["B", "4g", 0.2272, 0.7106, 0], ["O", "4g", 0.0708, 0.6515, 0], ["O", "4g", 0.2543, 0.8592, 0], ["O", "4g", 0.3634, 0.6189, 0]], "relaxed_in": "r²SCAN", "starting_structure": "a guess, made by putting other elements into another crystal's structure, and relaxing or resizing it with learned potentials"}, "values": {"filled_shells": {"Yb 5d": {"electrons_per_atom": 0.9, "centre_eV": -8.06, "lower_mark_eV": -10.5, "upper_mark_eV": -5.7}, "Yb 4f": {"electrons_per_atom": 13.9, "centre_eV": -0.12, "lower_mark_eV": -0.2, "upper_mark_eV": 0.0}, "B 2p": {"electrons_per_atom": 1.1, "centre_eV": -9.32, "lower_mark_eV": -9.9, "upper_mark_eV": -8.4}, "O 2p": {"electrons_per_atom": 5.1, "centre_eV": -7.63, "lower_mark_eV": -10.2, "upper_mark_eV": -5.8}}, "states_at_the_fermi_level_per_eV_per_atom": null, "mean_states_per_eV_per_atom_in_ranges_from_the_fermi_level": {"−1.5 to 0 eV": 0.72, "−0.3 to 0 eV": 3.59, "0 to 0.3 eV": 0.017, "0 to 1.5 eV": 0.083}, "shares_at_the_fermi_level_percent": {"Yb 4f": 98, "O 2p": 1, "the rest": 1}, "states_at_the_fermi_level_per_eV_per_atom_of_its_element": null}, "ground_state": {"method": "r²SCAN", "program": "our DFT code", "energy_above_hull_meV_per_atom": 19, "magnetic_order": "none"}, "notes_on_the_results": {"notes": ["What a shell has below the lowest energy that is counted, as in the 2s bands of N, O and F, is left out, so its count can be short. That limit may run through a band here, so the marks and centres of O 2p may depend on it.", "No value is given for the states at the Fermi level, since the states vary too steeply with energy there for an average to describe them.", "Within 1.5 eV of the Fermi level the density of states, per eV and atom and averaged over about 0.1 eV, is highest (4.53) at −0.10 eV. It stays above half of that from −0.23 to −0.03 eV. Unaveraged, it is under 0.002, as in a gap or a very light band, from about −5.41 to −0.26 eV.", "The remaining notes are on the crystal's structure and ground state.", "r²SCAN puts ytterbium's filled 4f states too high, which often closes a gap. In that functional the crystal's electrons nearly fill whole bands, so the real one may well be a semiconductor."]}, "run_times": {"this_property": ["Our DFT code, r²SCAN single point with density of states (26 atoms, 200 k-points, 1,064-point k-mesh for the density of states): 25 s on 16 vCPUs (AMD EPYC)."]}}